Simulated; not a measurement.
{"formula": "Mn5Rh", "space_group": "Amm2", "property": "plasma frequency and Fermi velocity", "method": {"name": "r²SCAN", "program": "The DFT code and BoltzTraP2 26.3.1", "known_error": "In our tests on 28 metals, its plasma frequencies missed the measured ones by 13% in the median and were mostly too high, most of all in the magnets Fe and FeSn, at 1.7 and 2.6 times the measured."}, "notes": ["BoltzTraP2 interpolated the bands from 1386 irreducible k-points. The sums over the Fermi surface are at 300 K, without spin–orbit coupling. The plasma frequency is Drude's, unscreened. All electrons are taken to have one mean free path λ, which isn't calculated. Correlations that make electrons heavier are left out.", "These are the figures of the magnetic order that is given, and can change much with that order.", "The remaining notes are on the crystal's structure and ground state.", "r²SCAN can give a metal moments that are too large, or that the real one lacks, and can choose the wrong order.", "r²SCAN's large moments on Mn made several metals' volumes over 5% too large in our tests."], "caution": "The crystal's structure or ground state is in some doubt; see the notes after the results.", "values": {"plasma_frequency_eV": 2.7, "rms_fermi_velocity_1e5_m_per_s": 2.6, "resistivity_times_mean_free_path_1e-16_ohm_m2": 19.3, "lowest_plasma_frequency_eV": 1.76, "highest_plasma_frequency_eV": 3.16, "resistivity_times_mean_free_path_along_best_axis_1e-16_ohm_m2": 14.2, "resistivity_times_mean_free_path_along_worst_axis_1e-16_ohm_m2": 38.9}, "structure": {"cell": {"a": 4.436, "b": 8.377, "c": 4.603}, "sites": [["Mn", "2a", 0, 0, 0], ["Mn", "4d", 0, 0.1661, 0.4726], ["Mn", "4e", 0.5, 0.1701, 0.86], ["Rh", "2b", 0.5, 0, 0.3638]], "relaxed_in": "r²SCAN", "starting_structure": "a guess, made by putting other elements into a known structure and scaling its cell"}, "ground_state": {"method": "r²SCAN", "program": "dft", "energy_above_hull_meV_per_atom": 37, "magnetic_order": "antiferromagnetic"}, "notes_on_the_results": {"notes": ["The plasma frequency is 3.16 eV along a, 2.96 along c and 1.76 along b, with a root mean square of 2.70. On their own k-mesh, these sums have 0.59 states per eV and atom at the Fermi level.", "The resistivity times λ is 14.2 × 10⁻¹⁶ Ω m² along a, 16.8 along c and 38.9 along b, with a harmonic mean of 19.3.", "The remaining notes are on the crystal's structure and ground state.", "The crystal's relaxation began in space group P-62m with 6 atoms in the primitive cell, and didn't keep that symmetry.", "Another structure of this formula, one from Alexandria in space group Cmmm, lies 15 meV per atom below the crystal."]}, "run_times": {"this_property": ["r²SCAN single point with band energies, 10 runs (12 atoms, 540 k-points, spin-polarised): from 19 s (bands at 90 k-points) to 2.2 min (bands at 320 k-points) on 16 vCPUs, summing to 12 min.", "BoltzTraP2, band interpolation and Boltzmann transport, 4 runs (12 atoms, 16 bands): from 6 s (90 irreducible k-points) to 20 s (1,386 irreducible k-points) on 4 vCPUs (AMD EPYC), summing to 39 s.", "Together these used 3.1 vCPU-hours."]}}